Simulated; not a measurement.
{"formula": "LuOCl", "space_group": "R-3m", "property": "Bader charges", "method": {"name": "r²SCAN+rVV10, with Bader's analysis of the density", "program": "our DFT code", "known_error": "In our tests on over 100 crystals, our DFT code's and VASP's mean charges of an element differed by 0.01 e in the median, and by about 0.3 e at most, in perchlorates, where our DFT code's match a calculation with all the electrons."}, "notes": ["A Bader charge is not an oxidation state: in a salt it's usually smaller, and in an alloy it also counts how the atoms share the space.", "Our own script averages the atoms' charges, and gives any maximum of the density on a bond between two like atoms of a non-metal or metalloid to those atoms.", "The remaining notes are on the crystal's structure and ground state.", "The gap in r²SCAN+rVV10 is typically 20 to 30% too narrow, by our tests."], "structure": {"cell": {"a": 3.685, "c": 27.664}, "sites": [["Lu", "6c", 0, 0, 0.1161], ["O", "6c", 0, 0, 0.1968], ["Cl", "6c", 0, 0, 0.3875]], "relaxed_in": "r²SCAN+rVV10", "starting_structure": "a calculated one, made by putting other elements into a structure from the Materials Project or the Crystallography Open Database and relaxing it with the learned potential PET-OMat"}, "values": {"mean_charges_e": {"Lu": 2.16, "O": -1.42, "Cl": -0.74}, "mean_basin_volumes_Å3": {"Lu": 12.2, "O": 13.3, "Cl": 28.8}}, "ground_state": {"method": "r²SCAN+rVV10", "program": "our DFT code", "energy_above_hull_meV_per_atom": 0, "magnetic_order": "none"}, "run_times": {"this_property": ["Our DFT code, r²SCAN+rVV10 single point with Bader charges (6 atoms, 432 k-points): 5 s on 4 vCPUs (AMD EPYC)."]}}